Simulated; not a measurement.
{"formula": "Ga2SiTe", "space_group": "I-42d", "property": "Seebeck coefficient against doping and temperature", "of": {"carriers": "electrons"}, "method": {"name": "Boltzmann equation at a constant relaxation time, on HSE06's bands with spin–orbit coupling, as our own script fitted them to its levels and r²SCAN's", "program": "The DFT code and BoltzTraP2 26.3.1", "known_error": "In our tests on 16 doped crystals with gaps under 1 eV in r²SCAN, it missed 66 measured coefficients by 20 μV/K in the median, and nine in ten by under 70."}, "notes": ["BoltzTraP2 interpolated the bands from 377 k-points that symmetry leaves distinct, and misses further points near the edges by about 2 meV.", "Each mass is that of one parabolic band with as many electrons and the same conductivity or Seebeck coefficient.", "The values without an axis are for grains of all orientations side by side.", "While one sign of carrier conducts, the coefficient depends on how the relaxation time changes with energy, and not on its length. The second set of values has scattering in proportion to the density of states, which in doped crystals missed measurements by more, nearly always falling short, and sometimes had the wrong sign.", "Doping only moves the Fermi level in the static crystal's bands, which is crude at 10²¹ per cm³. Phonon drag and polarons are left out, and whether the crystal can be so doped or so heated isn't calculated.", "The remaining notes are on the crystal's structure and ground state.", "Without spin–orbit coupling, a narrow gap in r²SCAN+rVV10 of a compound of Sb, Te, Hg or Tl can be too wide as well as too narrow.", "With spin–orbit coupling a gap in r²SCAN+rVV10 is usually too narrow, so it needn't be nearer the real one than the gap without."], "caution": "Some of these results are doubtful; see the notes after them.", "values": {"net_doping_per_cm3": [1e+18, 1e+19, 1e+20, 1e+21], "seebeck_coefficient_microvolt_per_K": {"300 K": [-533, -340, -168, -52], "600 K": [-643, -445, -254, -100], "900 K": [-702, -505, -310, -138]}, "seebeck_coefficient_with_scattering_by_density_of_states_microvolt_per_K": {"300 K": [-428, -242, -109, -26], "600 K": [-560, -365, -186, -57], "900 K": [-623, -430, -240, -85]}, "seebeck_coefficient_by_axis_microvolt_per_K": {"a": {"300 K": [-526, -333, -161, -51], "600 K": [-636, -438, -248, -98], "900 K": [-697, -500, -306, -137]}, "c": {"300 K": [-568, -375, -196, -55], "600 K": [-669, -470, -274, -104], "900 K": [-718, -521, -324, -141]}}, "conductivity_over_relaxation_time_1e18_per_ohm_m_s": {"300 K": [0.072, 0.72, 7.4, 74], "600 K": [0.075, 0.75, 7.5, 74], "900 K": [0.074, 0.74, 7.4, 72]}, "conductivity_over_relaxation_time_by_axis_1e18_per_ohm_m_s": {"a": {"300 K": [0.09, 0.9, 9.0, 83], "600 K": [0.088, 0.88, 8.8, 82], "900 K": [0.085, 0.85, 8.5, 80]}, "c": {"300 K": [0.035, 0.36, 4.3, 57], "600 K": [0.047, 0.48, 5.0, 57], "900 K": [0.052, 0.52, 5.3, 56]}}, "undoped_seebeck_coefficient_microvolt_per_K": {"900 K": -117}, "undoped_seebeck_coefficient_with_scattering_by_density_of_states_microvolt_per_K": {"900 K": 416}, "undoped_seebeck_coefficient_by_axis_microvolt_per_K": {"a": {"900 K": -161}, "c": {"900 K": 5}}, "undoped_conductivity_over_relaxation_time_1e18_per_ohm_m_s": {"900 K": 0.0034}, "undoped_conductivity_over_relaxation_time_by_axis_1e18_per_ohm_m_s": {"a": {"900 K": 0.0038}, "c": {"900 K": 0.0027}}, "undoped_carriers_of_each_sign_per_cm3": {"900 K": 2.5e+16}, "fermi_level_above_the_conduction_band_bottom_eV": {"300 K": [-0.08, -0.02, 0.06, 0.25], "600 K": [-0.23, -0.11, 0.02, 0.23], "900 K": [-0.41, -0.23, -0.04, 0.21]}, "conductivity_mass_in_electron_masses": {"300 K": [0.39, 0.39, 0.38, 0.38], "600 K": [0.38, 0.38, 0.38, 0.38], "900 K": [0.38, 0.38, 0.38, 0.39]}, "seebeck_mass_in_electron_masses": {"300 K": [1.4, 1.4, 1.6, 1.8], "600 K": [1.6, 1.6, 1.6, 1.8], "900 K": [1.7, 1.7, 1.7, 1.8]}, "highest_power_factor_over_relaxation_time_1e10_W_per_m_K2_s": {"300 K": 23, "600 K": 73, "900 K": 140}, "doping_at_that_power_factor_per_cm3": {"300 K": 2e+20, "600 K": 1e+21, "900 K": 1e+21}, "seebeck_coefficient_at_that_power_factor_microvolt_per_K": {"300 K": -112, "600 K": -100, "900 K": -138}, "gap_of_these_bands_eV": 1.28}, "structure": {"cell": {"a": 5.882, "c": 11.786}, "sites": [["Ga", "8d", 0.2003, 0.25, 0.125], ["Si", "4a", 0, 0, 0], ["Te", "4b", 0, 0, 0.5]], "relaxed_in": "r²SCAN+rVV10", "starting_structure": "a calculated one from the Alexandria database"}, "ground_state": {"method": "r²SCAN+rVV10", "program": "dft", "energy_above_hull_meV_per_atom": 28, "magnetic_order": "none"}, "notes_on_the_results": {"notes": ["The bands are r²SCAN's, corrected by a fit to HSE06's own levels at 53 k-points. Near the edges the fit misses a point that is left out of it by about 4 meV, on average.", "The bands have a gap of 1.28 eV, against a gap of 0.95 eV in r²SCAN with spin–orbit coupling.", "Within 0.3 eV of their bottom, the conduction bands have minima at a point near k = (0, 0, 0.92) (one valley, in one spin–orbit branch), at a point near k = (0, 0, 0.92) (2 valleys, in one spin–orbit branch), at the zone-boundary point k = (0.5, 0.5, 0) (2 valleys, 0.06 eV higher), at the zone-boundary point k = (0.5, 0.5, 0) (2 valleys, 0.07 eV higher) and further off at other points. Here k is in the reciprocal axes of the conventional cell. Valleys with a barrier of under 15 meV between them count as one. Where the coupling parts the spins, a valley that is named for a point may lie beside it.", "The undoped values hang on the gap, and the coefficient above all on the assumption that electrons and holes have the same relaxation time. At 900 K the two sets disagree even in its sign, so the bands alone don't settle it. At 900 K they hold only for a perfect crystal, since a real one's defects can outnumber so few carriers. At 300 and 600 K the gap is too wide for the sums to give them.", "The highest power factor is sought among the dopings of 10¹⁷ to 10²¹ per cm³ that give the coefficient the carriers' own sign, and leave the Fermi level within 0.5 eV of the gap. At 600 and 900 K it is still rising at one of those limits."]}, "run_times": {"this_property": ["r²SCAN single point, 2 runs (8 atoms): 5 s (75 k-points) and 9 s (200 k-points) on 4 vCPUs (AMD EPYC).", "r²SCAN single point with band energies, 4 runs (8 atoms, 75 k-points): from 4 s (bands at 6 k-points) to 21 s (bands at 49 k-points) on 4 vCPUs, summing to 38 s.", "r²SCAN+SOC single point with band energies, 5 runs (8 atoms, 75 k-points): from 18 s (bands at 57 k-points) to 73 s (bands at 109 k-points) on 16 vCPUs, summing to 3.3 min.", "r²SCAN+SOC single point with band energies, 2 runs (8 atoms, 75 k-points, bands at 5 k-points): 12 to 36 s each on 4 vCPUs.", "Gaussian-process model of a hybrid's correction to the bands, 3 runs: 3 to 5 s each on 4 vCPUs (Intel Xeon), summing to 12 s.", "HSE06+SOC single point with band energies, 2 runs (8 atoms, 16 k-points, light settings): 3.1 min (bands at 20 k-points) and 4.2 min (bands at 28 k-points) on 16 vCPUs (AMD EPYC).", "BoltzTraP2, band interpolation and Boltzmann transport (8 atoms, 18 bands, 377 irreducible k-points): 25 s on 4 vCPUs (Intel Xeon).", "BoltzTraP2, band interpolation and search for valleys (8 atoms, 18 bands, 377 irreducible k-points): 26 s on 4 vCPUs (Intel Xeon).", "Together these used 3.0 vCPU-hours."]}}